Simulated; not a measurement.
{"formula": "C15H6BrF4N", "space_group": "P-1", "property": "refractive index and optical absorption", "method": {"name": "r²SCAN+rVV10 by independent particles, moved to HSE06's gap, without excitons, local fields, phonons or spin–orbit coupling", "program": "dft", "known_error": "In our tests on three crystals of molecules or rare-gas atoms the refractive index was 6 to 9% too high, partly because their relaxed cells are denser than the measured ones."}, "notes": ["Local fields, which are strong in a molecule or a molecular ion, would lower the index most along its bonds, and can halve the birefringence.", "The onsets rest on HSE06's gap, which is too narrow in such crystals, and leave out excitons, which lower a real edge and so take back much of that error, or reverse it. In our two tests, that gap lay 0.3 and 0.4 eV above the measured edge of absorption.", "Coordinates of k are in the reciprocal axes of the conventional cell.", "The remaining notes are on the crystal's structure and ground state.", "In a crystal of molecules, the gap in r²SCAN+rVV10 was typically 35 to 45% narrower than by G₀W₀ in our tests."], "values": {"refractive_index_at_long_wavelengths": 1.94, "electronic_permittivity": 3.91, "refractive_index_at_589_nm": 2.11, "refractive_index_at_589_nm_by_polarisation": {"at 40° from b": 1.53, "at 35° from a": 1.91, "at 44° from c": 2.9}, "birefringence_at_long_wavelengths": 0.958, "birefringence_at_589_nm": 1.373, "abbe_number": 4.5, "onset_of_direct_absorption_at_1_per_μm_eV": 2.87, "onset_above_band_gap_eV": 0.01, "onset_of_direct_absorption_at_10_per_μm_eV": 2.88, "direct_absorption_at_589_nm_per_μm": 0, "efficiency_of_an_ideal_solar_cell_0.5_μm_thick_by_direct_absorption_percent": 6.1}, "structure": {"cell": {"a": 7.783, "b": 8.098, "c": 10.064, "alpha": 89.84, "beta": 95.41, "gamma": 107.82}, "sites": [["C", "2i", -0.0013, 0.4351, 0.1871], ["C", "2i", -0.0009, 0.2248, 0.0154], ["C", "2i", 0.0377, 0.3754, 0.6306], ["C", "2i", 0.0412, 0.1875, 0.4396], ["C", "2i", 0.0934, 0.7023, 0.9033], ["C", "2i", 0.1074, 0.4966, 0.7293], ["C", "2i", 0.1248, 0.1065, 0.3569], ["C", "2i", 0.1363, 0.3009, 0.5456], ["C", "2i", 0.1888, 0.4996, 0.1919], ["C", "2i", 0.1886, 0.288, 0.0238], ["C", "2i", 0.2827, 0.4268, 0.1124], ["C", "2i", 0.2893, 0.2133, 0.9452], ["C", "2i", 0.3107, 0.1353, 0.3747], ["C", "2i", 0.3234, 0.3264, 0.5612], ["C", "2i", 0.4084, 0.2472, 0.4786], ["H", "2i", 0.0741, 0.8802, 0.0542], ["H", "2i", 0.1084, 0.6753, 0.3908], ["H", "2i", 0.2401, 0.7535, 0.9089], ["H", "2i", 0.2528, 0.5537, 0.7491], ["H", "2i", 0.2646, 0.608, 0.2579], ["H", "2i", 0.4291, 0.4769, 0.1175], ["N", "2i", 0.3766, 0.155, 0.884], ["Br", "2i", 0.4266, 0.0261, 0.2649], ["F", "2i", 0.0229, -0.0025, 0.2607], ["F", "2i", 0.1384, 0.847, 0.5833], ["F", "2i", 0.412, 0.7182, 0.5004], ["F", "2i", 0.4287, 0.4309, 0.6593]], "relaxed_in": "r²SCAN+rVV10", "starting_structure": "a measured one from the Crystallography Open Database"}, "ground_state": {"method": "r²SCAN+rVV10", "program": "dft", "energy_above_hull_meV_per_atom": 368, "magnetic_order": "none"}, "notes_on_the_results": {"notes": ["Every transition is moved up by 0.60 eV, which makes the least direct gap 2.87 eV, as in HSE06. That is also its band gap, to within 0.02 eV.", "The transition across r²SCAN+rVV10's least direct gap, at the zone-boundary point k = (0.5, 0, 0), is allowed: its Kane energy 2|p|²/m is 2.69 eV, as a mean over polarisations.", "Some polarisation reaches 1 per μm at 2.87 eV, and each has done so by 3.37 eV. But they don't all reach it at once until 3.86 eV.", "Up to 10 eV, the mean ε₂, smoothed by 0.1 eV, has 5 peaks, of which the lowest in energy and the most prominent are 6.7 at 3.0 eV, 5.8 at 3.5 eV, 4.7 at 6.0 eV and 2.4 at 8.8 eV.", "The mean indices, the absorption, its onsets and the efficiency are from n and k averaged over the three principal polarisations, whose permittivities are the eigenvalues of the complex tensor. The electronic permittivity is the mean of those eigenvalues in the static limit, and so needn't be the mean index squared.", "Sunlight (AM1.5G) offers 2.6 mA/cm² above the band gap of 2.86 eV, of which a film 500 nm thick on a mirror, with no reflection at its front, absorbs 2.6. With only the radiative loss of a perfect absorber with that gap, a film's efficiency would be 6.1%."]}, "run_times": {"this_property": ["HSE06 single point with band energies (54 atoms, 18 k-points, bands at 6 k-points): 47 s on 32 vCPUs (Intel Xeon).", "r²SCAN+rVV10 single point with independent-particle optics (54 atoms, 36 k-points, 245 bands, k·p interpolation between the k-points): 28 s on 16 vCPUs (AMD EPYC).", "r²SCAN+rVV10 single point with independent-particle optics (54 atoms, 36 k-points, 1 k-point for the optics, 72 empty bands): 20 s on 16 vCPUs (AMD EPYC).", "Together these used 38 vCPU-minutes."]}}